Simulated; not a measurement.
{"title": "Ge₂H₆(g) → GeH₃* + GeH₃*, at whichever two nearby dimer atoms give the lowest path (bare Si and bare Si) on Si(001)-2×1", "sort": "dissociative adsorption", "process": "epitaxy on Si from the vapour, or its doping, pretreatment or contamination", "equation": "Ge₂H₆(g) → GeH₃* + GeH₃*", "surface": "Si(001)-2×1: rows of dimers, eight to a cell. It is clean. The site is whichever two nearby dimer atoms give the lowest path (Si and Si), which are bare. In the equation, * marks a group on the surface.", "molecules": ["digermane"], "series": [{"series": "dissociative adsorption, as the reaction changes (crystal: Si; face: (001)-2×1; cover of the other sites: none; at whichever two nearby dimer atoms give the lowest path (bare Si and bare Si))", "what_changes": "the reaction", "here": "Ge₂H₆(g) → GeH₃* + GeH₃*"}, {"series": "dissociative adsorption, as the crystal changes (reaction: Ge₂H₆(g) → GeH₃* + GeH₃*; face: (001)-2×1; cover of the other sites: none; site: whichever two nearby dimer atoms give the lowest path)", "what_changes": "the crystal", "here": "Si, at whichever two nearby dimer atoms give the lowest path (bare Si and bare Si)"}, {"series": "dissociative adsorption, as the face changes (reaction: Ge₂H₆(g) → GeH₃* + GeH₃*; crystal: Si; cover of the other sites: none; at whichever two nearby dimer atoms give the lowest path (bare Si and bare Si))", "what_changes": "the face", "here": "(001)-2×1"}, {"series": "dissociative adsorption, as the strain changes (reaction: Ge₂H₆(g) → GeH₃* + GeH₃*; crystal: Si; face: (001)-2×1; cover of the other sites: none; at whichever two nearby dimer atoms give the lowest path (bare Si and bare Si))", "what_changes": "the strain", "here": "none"}, {"series": "dissociative adsorption, as the top layers change (reaction: Ge₂H₆(g) → GeH₃* + GeH₃*; crystal: Si; face: (001)-2×1; cover of the other sites: none; site: whichever two nearby dimer atoms give the lowest path)", "what_changes": "the top layers", "here": "the crystal's own, at whichever two nearby dimer atoms give the lowest path (bare Si and bare Si)"}], "method": {"slab": "The slab has 7 atomic layers, and was built at the bulk's r²SCAN+rVV10 lattice constants. Its lowest two layers are held, as is the underside's ending of H. The top's reconstruction and cover were chosen, and weren't tested against others. For this record DFT relaxed all but the 64 held atoms of the slab's 144 (Si₁₁₂H₃₂), in a periodic cell of 15.37 by 15.37 Å at 90° (2.36 nm²) that is 27.5 Å high.", "dft": "Plane-wave PAW DFT in our DFT code, with a cutoff of 510 eV (around which the plane waves fade out), the single k-point (0.25, 0.25), Gaussian smearing of 0.02 eV and a dipole correction. Each gas is one molecule in a box, at the same cutoff. Structures were converged on r²SCAN+rVV10's own forces, to 0.03 eV/Å unless a doubt says otherwise, by our optimiser, in which a learned potential only chooses the next point. Each energy is then a single point with a search for lower electronic states, magnetic ones included. The values in HSE06-D3(BJ), rev-vdW-DF2 and RPBE are such single points on r²SCAN+rVV10's structures, and not those methods' own minima or saddles. RPBE has no dispersion term, so can put a state that dispersion binds, as it does a large adsorbed molecule, far too high.", "search": "Paths were searched with the potential PET-MAD (PET-MAD-S 1.6, learned from r²SCAN without spin), with D3(BJ) added. From 10 choices of reacting atoms it relaxed 112 poses with the bonds half made, tried to climb from 17 of them to saddles, and drove the bonds from 26 other starts, and found 6 paths, repeats included. The choices were of these sorts: the two halves go to the two atoms of one dimer; the two halves go to neighbouring atoms of two dimers in one row; the two halves go to facing atoms of two dimer rows; the two halves go to opposite ends of two neighbouring dimers. 2 of the lowest paths were then tried in DFT. The record gives one that runs downhill from the gas if there is one, and otherwise the lowest, preferring those without side reactions. Each saddle has a negative curvature in DFT, and was followed down on both sides. A lower path, or another reaction altogether, may exist. Any barrier between the gas and the path's start wasn't searched for in DFT.", "zero_point_terms": "They are harmonic, from the vibrations of 16 atoms at and around the reacting bonds, with all the others held. Each is for r²SCAN+rVV10's own states, and needn't suit a method whose value is between others.", "warnings": "The optimiser's points go through the program's interface for dynamics, which can warn of a trajectory's energy whenever the search jumps to an unrelated structure. A real change of electronic state at a given structure shows against its single point, and is then listed as a doubt."}, "known_errors": ["This sort of step missed our check against measurements. Against 3 measured activation energies of hydrides' and HCl's sticking on Si(001) and Ge(001), with zero-point terms added and the lowest of our mechanisms for each, r²SCAN+rVV10 was off by 0.33 eV on average (98% of their mean size), and too low in each. On the same structures the error was 0.26 eV (77%) in HSE06-D3(BJ), 0.21 eV (62%) in rev-vdW-DF2, 0.19 eV (57%) in RPBE. An apparent activation energy of sticking is only a rough measure of the saddle's energy from the gas.", "In 94 random steps of this kind, a second search with two to four times the tries found a path more than 0.1 eV lower, or one with no barrier, in 6, where barriers averaged 1.0 eV. Six slower ones hadn't ended, and neither search can find a mechanism that wasn't among its routes.", "On our structures, mostly of non-metals, VASP's single points repeated 133 of r²SCAN+rVV10's barriers to 0.008 eV on average (1% of their mean size), and 159 reaction energies to 0.012 eV (1%). A finer k-mesh moved such values by under 0.01 eV on average (under 1%), and by 0.17 eV at most.", "Energies are electronic ones, extrapolated to no smearing, with no zero-point, thermal or entropy terms and no spin–orbit coupling. They hold for this slab and coverage, and the slab's size wasn't varied for this case."], "doubts": ["Some of these results are doubtful; see the notes after them."], "reacting_bonds": {"site_and_mechanism": "the two halves go to facing atoms of two dimer rows", "bonds_to_form": ["Ge145–Si11", "Ge146–Si10"], "bonds_to_break": ["Ge145–Ge146"]}, "outcome": "One saddle was found on the path.", "values": [{"quantity": "barrier", "definition": "The energy of the saddle less that of the adsorbed complex. The path itself starts 0.10 eV above the latter, and no barrier between those two was calculated.", "eV": {"r²SCAN+rVV10": 0.62, "HSE06-D3(BJ)": 0.58, "rev-vdW-DF2": 0.6, "RPBE": 0.73}, "agreement": "The slab's 3 methods with dispersion span 0.04 eV, or 6% of r²SCAN+rVV10's value.", "zero_point_term_to_add_eV": {"r²SCAN+rVV10": 0.0}}, {"quantity": "saddle's energy from the gas", "definition": "The energy of the saddle less that of the reactants apart. It's negative where the saddle lies below the gas's level.", "eV": {"r²SCAN+rVV10": -0.09, "HSE06-D3(BJ)": -0.33, "rev-vdW-DF2": -0.08, "RPBE": 0.79}, "agreement": "The slab's 3 methods with dispersion agree on the sign, and span 0.25 eV. RPBE, without dispersion, has the opposite sign to r²SCAN+rVV10.", "zero_point_term_to_add_eV": {"r²SCAN+rVV10": 0.01}}, {"quantity": "reverse barrier", "definition": "The energy of the saddle less that of the path's end.", "eV": {"r²SCAN+rVV10": 2.18, "HSE06-D3(BJ)": 2.04, "rev-vdW-DF2": 1.76, "RPBE": 2.02}, "agreement": "The slab's 3 methods with dispersion span 0.42 eV, or 19% of r²SCAN+rVV10's value.", "zero_point_term_to_add_eV": {"r²SCAN+rVV10": -0.04}}, {"quantity": "largest rise", "definition": "Each method's own largest rise from one state to a later one, between the reactants and the products, among the states that it calculated. In r²SCAN+rVV10 it's from the adsorbed complex to the saddle.", "eV": {"r²SCAN+rVV10": 0.62, "HSE06-D3(BJ)": 0.58, "rev-vdW-DF2": 0.6, "RPBE": 0.79}, "agreement": "The slab's 3 methods with dispersion span 0.04 eV, or 6% of r²SCAN+rVV10's value.", "zero_point_term_to_add_eV": {"r²SCAN+rVV10": 0.0}}, {"quantity": "adsorption energy", "definition": "The energy of the adsorbed complex less that of the reactants apart. It's negative where the gas binds, before it reacts. Only places near the reacting sites were searched.", "eV": {"r²SCAN+rVV10": -0.71, "HSE06-D3(BJ)": -0.92, "rev-vdW-DF2": -0.67, "RPBE": 0.06}, "agreement": "The slab's 3 methods with dispersion agree on the sign, and span 0.25 eV, or 35% of r²SCAN+rVV10's value. RPBE, without dispersion, has the opposite sign to r²SCAN+rVV10.", "zero_point_term_to_add_eV": {"r²SCAN+rVV10": 0.01}}, {"quantity": "reaction energy", "definition": "The energy of the path's end less that of the reactants apart. It's negative where the step releases energy. The product is the minimum in which this path ends, relaxed again from a start with unpaired spins, and may not be the lowest.", "eV": {"r²SCAN+rVV10": -2.27, "HSE06-D3(BJ)": -2.37, "rev-vdW-DF2": -1.83, "RPBE": -1.23}, "agreement": "The slab's 3 methods with dispersion agree on the sign, and span 0.54 eV, or 24% of r²SCAN+rVV10's value. RPBE, without dispersion, has the same sign as r²SCAN+rVV10.", "zero_point_term_to_add_eV": {"r²SCAN+rVV10": 0.04}}, {"quantity": "reaction energy to the lowest product found", "definition": "The same equation's energy, to the lowest product of a separate search over sites and conformers, which a learned potential proposed and DFT relaxed. No path to that product was calculated. This case's series take this value. Its route or site, before it relaxed: the two halves go to the two atoms of one dimer. In it Si11 is bonded to Si27, Si23, Ge146 and Si12; Si12 is bonded to Si24, Si28, Ge145 and Si11; Ge145 is bonded to H150, H151, H152 and Si12; Ge146 is bonded to H149, H147, H148 and Si11.", "eV": {"r²SCAN+rVV10": -2.57, "HSE06-D3(BJ)": -2.76, "rev-vdW-DF2": -2.36, "RPBE": -1.74}, "agreement": "The slab's 3 methods with dispersion agree on the sign, and span 0.40 eV, or 16% of r²SCAN+rVV10's value. RPBE, without dispersion, has the same sign as r²SCAN+rVV10."}], "rate_constants": {"about": "log₁₀ of rates in s⁻¹ over one saddle at one site, by harmonic transition-state theory. Each takes its method's energies, and r²SCAN+rVV10's quantum vibrations of the atoms that the zero-point terms cover, with those under 50 cm⁻¹ raised to that. The spread is that of the methods with dispersion. It isn't the whole error, since tunnelling, other paths, anharmonic motion and the other atoms' entropy are left out. None is given where a barrier is too low for the theory, or from a molecule that the method binds by under 3kT. They haven't been checked against measurements, and aren't rates of growth or etching.", "tables": [{"of": "From the gas over the saddle. It's for a free site and an ideal gas at 1 Torr, and holds while adsorbed molecules mostly desorb again. None is given where they would mostly fill the site.", "rates": [{"celsius": 400, "log10_per_second": {"r²SCAN+rVV10": 1.8, "HSE06-D3(BJ)": 3.6, "rev-vdW-DF2": 1.7, "RPBE": -4.8}, "spread_in_decades": 1.9}, {"celsius": 600, "log10_per_second": {"r²SCAN+rVV10": 1.8, "HSE06-D3(BJ)": 3.2, "rev-vdW-DF2": 1.7, "RPBE": -3.3}, "spread_in_decades": 1.5}, {"celsius": 800, "log10_per_second": {"r²SCAN+rVV10": 1.9, "HSE06-D3(BJ)": 3.0, "rev-vdW-DF2": 1.8, "RPBE": -2.3}, "spread_in_decades": 1.2}, {"celsius": 1000, "log10_per_second": {"r²SCAN+rVV10": 2.0, "HSE06-D3(BJ)": 2.9, "rev-vdW-DF2": 1.9, "RPBE": -1.5}, "spread_in_decades": 1.0}]}, {"of": "From the adsorbed complex over the saddle. The molecule can desorb instead, so this doesn't rank gases by how readily they react.", "rates": [{"celsius": 400, "log10_per_second": {"r²SCAN+rVV10": 7.9, "HSE06-D3(BJ)": 8.2, "rev-vdW-DF2": 8.1, "RPBE": null}, "spread_in_decades": 0.3}, {"celsius": 600, "log10_per_second": {"r²SCAN+rVV10": 9.0, "HSE06-D3(BJ)": 9.2, "rev-vdW-DF2": 9.2, "RPBE": null}, "spread_in_decades": 0.2}, {"celsius": 800, "log10_per_second": {"r²SCAN+rVV10": 9.7, "HSE06-D3(BJ)": 9.9, "rev-vdW-DF2": 9.8, "RPBE": null}, "spread_in_decades": 0.2}, {"celsius": 1000, "log10_per_second": {"r²SCAN+rVV10": 10.2, "HSE06-D3(BJ)": 10.3, "rev-vdW-DF2": 10.3, "RPBE": null}, "spread_in_decades": 0.1}]}, {"of": "Backwards from the path's end over the saddle.", "rates": [{"celsius": 400, "log10_per_second": {"r²SCAN+rVV10": -3.3, "HSE06-D3(BJ)": -2.3, "rev-vdW-DF2": -0.2, "RPBE": -2.1}, "spread_in_decades": 3.1}, {"celsius": 600, "log10_per_second": {"r²SCAN+rVV10": 0.4, "HSE06-D3(BJ)": 1.2, "rev-vdW-DF2": 2.8, "RPBE": 1.3}, "spread_in_decades": 2.4}, {"celsius": 800, "log10_per_second": {"r²SCAN+rVV10": 2.7, "HSE06-D3(BJ)": 3.4, "rev-vdW-DF2": 4.7, "RPBE": 3.5}, "spread_in_decades": 2.0}, {"celsius": 1000, "log10_per_second": {"r²SCAN+rVV10": 4.3, "HSE06-D3(BJ)": 4.9, "rev-vdW-DF2": 6.0, "RPBE": 5.0}, "spread_in_decades": 1.7}]}]}, "notes": ["HSE06-D3(BJ)'s values are less sure, since the program warned of the surface before the step, the saddle, the path's end and the adsorbed complex (dispersion reference change)."], "states": {"about": "All of these are r²SCAN+rVV10's, unless a key names another method. An atom's number is its place in the cell, and a bonded neighbour is any atom within about 1.3 times the sum of the covalent radii, which at a saddle can be a mere contact. Energies count from the surface before the step, with any arriving gas far away. An imaginary wavenumber is from DFT's curvature along a direction that the optimiser's model gave, so its size is a lower limit. Stiff vibrations are the harmonic ones above 1300 cm⁻¹, of the atoms around the reacting bonds alone. Bader's charges are left out where their basins were doubtful, and on a slab with covalent bonds between like atoms, where their signs can mislead. Löwdin's are on another scale, and are too positive by the electrons that their orbitals miss, as their mean shows. Atoms' moments are Hirshfeld's. A slab's gap and edges are those of the whole thin slab at its k-points, surface states and underside included, so they aren't the material's own. Those points omit Γ, so they can overstate even the slab's gap, and serve only to compare states. Where a molecule has no bound empty level, its LUMO is a state of its box. The dipole is the whole cell's, and is positive where its positive end is on top.", "in_order": [{"state": "the surface before the step", "is": "a minimum", "bonded_neighbours_Å": {"Si10": "Si22 2.33, Si26 2.33, Si9 2.34", "Si11": "Si12 2.34, Si23 2.39, Si27 2.39"}, "loewdin_charges_e": {"Si10": 0.24, "Si11": -0.12, "mean of all atoms": 0.04}, "gap_eV": {"r²SCAN+rVV10": 0.58, "HSE06-D3(BJ)": 0.96}, "band_edges_from_the_vacuum_eV": {"r²SCAN+rVV10": {"highest_filled": -5.34, "lowest_empty": -4.76}, "HSE06-D3(BJ)": {"highest_filled": -5.51, "lowest_empty": -4.55}}, "dipole_e_Å": -0.33}, {"state": "the arriving gas", "is": "a molecule of Ge₂H₆", "lengths_Å": {"Ge145–Ge146": 2.4}, "stiff_vibrations_per_cm": [2136, 2141, 2145, 2146, 2155, 2156], "bonded_neighbours_Å": {"Ge145": "H152 1.52, H151 1.52, H150 1.52, Ge146 2.40", "Ge146": "H148 1.52, H149 1.52, H147 1.52, Ge145 2.40"}, "loewdin_charges_e": {"Ge145": 0.28, "Ge146": 0.28, "mean of all atoms": 0.04}, "homo_lumo_gap_eV": {"r²SCAN+rVV10": 6.99, "HSE06-D3(BJ)": 7.16}}, {"state": "the adsorbed complex", "is": "a minimum off the path, the lowest that was found with the gas whole, which may lie at another site", "energy_eV": -0.71, "lengths_Å": {"Ge145–Ge146": 2.41, "H152–Si10": 1.75, "Ge145–Si10": 3.18}, "stiff_vibrations_per_cm": [1739, 2132, 2138, 2157, 2161, 2168], "bonded_neighbours_Å": {"Si10": "H152 1.75, Si26 2.35, Si22 2.35, Si9 2.41", "Ge145": "H151 1.52, H150 1.53, H152 1.62, Ge146 2.41", "Ge146": "H149 1.52, H148 1.52, H147 1.52, Ge145 2.41", "H152": "Ge145 1.62, Si10 1.75"}, "loewdin_charges_e": {"Si10": 0.24, "Ge145": 0.4, "Ge146": 0.29, "H152": -0.07, "mean of all atoms": 0.04}, "gap_eV": {"r²SCAN+rVV10": 0.6, "HSE06-D3(BJ)": 0.98}, "dipole_e_Å": 0.12, "other_bonds_since_the_reactants": "Si10–H152 formed"}, {"state": "the path's start", "is": "a minimum", "energy_eV": -0.62, "lengths_Å": {"Ge145–Si11": 4.67, "Ge146–Si10": 4.29, "Ge145–Ge146": 2.4}, "other_bonds_since_the_reactants": "Si10–H152 formed"}, {"state": "the saddle", "is": "a saddle", "energy_eV": -0.09, "lengths_Å": {"Ge145–Si11": 3.08, "Ge146–Si10": 2.79, "Ge145–Ge146": 2.58}, "angles_deg": {"Ge146–Ge145–Si11": 178, "Ge145–Ge146–Si10": 73}, "imaginary_wavenumber_per_cm": 113, "stiff_vibrations_per_cm": [2028, 2130, 2138, 2160, 2185, 2187], "bonded_neighbours_Å": {"Si10": "Si26 2.36, Si22 2.36, Si9 2.43, Ge146 2.79", "Si11": "Si12 2.34, Si27 2.38, Si23 2.38", "Ge145": "H152 1.51, H151 1.52, H150 1.52, Ge146 2.58", "Ge146": "H147 1.52, H149 1.52, H148 1.54, Ge145 2.58, Si10 2.79"}, "loewdin_charges_e": {"Si10": 0.19, "Si11": -0.13, "Ge145": 0.32, "Ge146": 0.21, "mean of all atoms": 0.04}, "gap_eV": {"r²SCAN+rVV10": 0.54, "HSE06-D3(BJ)": 0.92}, "dipole_e_Å": -0.05}, {"state": "the path's end", "is": "a minimum", "energy_eV": -2.27, "lengths_Å": {"Ge145–Si11": 2.38, "Ge146–Si10": 2.38, "Ge145–Ge146": 4.17}, "stiff_vibrations_per_cm": [2117, 2119, 2128, 2137, 2140, 2143], "bonded_neighbours_Å": {"Si10": "Si26 2.36, Si22 2.37, Si9 2.39, Ge146 2.38", "Si11": "Si23 2.36, Si27 2.37, Si12 2.38, Ge145 2.38", "Ge145": "H150 1.52, H152 1.53, H151 1.53, Si11 2.38", "Ge146": "H147 1.53, H148 1.53, H149 1.53, Si10 2.38"}, "loewdin_charges_e": {"Si10": 0.04, "Si11": 0.06, "Ge145": 0.26, "Ge146": 0.25, "mean of all atoms": 0.04}, "moments_muB": {"cell": 0.0, "Si12": -0.56, "Si9": 0.56}, "gap_eV": {"r²SCAN+rVV10": 0.58, "HSE06-D3(BJ)": 0.92}, "dipole_e_Å": -0.17}]}, "structures": {"about": "Positions in Å of the reacting groups and the atoms that hold them, with the vacuum along +z. The slab is periodic in its plane, so two bonded atoms may be printed a cell apart. The minima and saddles are r²SCAN+rVV10's.", "the path's start": "Si9 0.61 7.68 15.31; Si10 2.94 7.68 14.70; Si11 8.31 7.68 15.27; Si12 10.54 7.69 14.54; Si22 3.72 5.67 13.76; Si23 7.79 5.87 13.80; Si26 3.72 9.70 13.78; Si27 7.79 9.50 13.81; Ge145 4.27 8.21 17.55; Ge146 2.33 9.02 18.73; H147 1.47 7.83 19.10; H148 2.86 9.70 19.98; H149 1.57 10.00 17.86; H150 5.24 9.25 17.01; H151 5.01 7.06 18.22; H152 3.75 7.46 16.22", "the saddle": "Si9 0.54 7.69 15.29; Si10 2.92 7.69 14.80; Si11 8.36 7.68 15.19; Si12 10.61 7.69 14.53; Si22 3.70 5.70 13.80; Si23 7.80 5.86 13.77; Si26 3.70 9.68 13.81; Si27 7.80 9.51 13.78; Ge145 5.59 7.71 16.53; Ge146 3.23 7.73 17.57; H147 2.40 6.45 17.66; H148 4.09 7.77 18.86; H149 2.39 9.00 17.60; H150 6.03 9.04 17.11; H151 6.07 6.46 17.25; H152 5.64 7.62 15.02", "the path's end": "Si9 0.81 7.69 14.91; Si10 3.20 7.71 14.99; Si11 8.50 7.67 15.01; Si12 10.88 7.69 14.86; Si22 3.74 5.71 13.82; Si23 7.80 5.80 13.74; Si26 3.72 9.67 13.79; Si27 7.78 9.56 13.78; Ge145 7.86 7.37 17.27; Ge146 3.73 7.96 17.30; H147 3.92 6.61 17.99; H148 5.00 8.79 17.46; H149 2.58 8.70 17.97; H150 7.69 8.70 18.01; H151 8.96 6.56 17.95; H152 6.56 6.57 17.36"}, "notes_on_the_results": {"doubts": ["A further relaxation, which began with an unpaired electron on each lone dangling bond, lowered the path's end by 0.27 eV in r²SCAN+rVV10, and the values use that form. The way to it wasn't calculated, and any other state with two such bonds may be too high by about as much.", "The program warned of the lowest product in HSE06-D3(BJ) (dispersion reference change)."]}, "run_times": ["relaxations with the learned potential PET-MAD and D3(BJ) (144 atoms): 34 s on 8 vCPUs (AMD EPYC).", "r²SCAN+rVV10 relaxation in our DFT code, with the learned potential PET-MAD choosing the steps, 13 runs (144 to 154 atoms): 44 to 818 s each on 16 vCPUs (AMD EPYC, Intel Xeon, Intel Xeon 6975P-C, Intel Xeon Platinum 8175M).", "r²SCAN+rVV10 single point in our DFT code, with a search for lower electronic states, 15 runs (144 to 152 atoms): 110 to 896 s each on 16 vCPUs (AMD EPYC, Intel Xeon, Intel Xeon 6975P-C).", "search for the step's paths with the learned potential PET-MAD and D3(BJ) (152 atoms): 6,208 s on 16 vCPUs (AMD EPYC).", "r²SCAN+rVV10 relaxation of a molecule in our DFT code, with the learned potential PET-MAD choosing the steps (8 atoms): 21 s on 8 vCPUs (AMD EPYC).", "r²SCAN+rVV10 single point of a molecule in our DFT code, with a search for lower electronic states (8 atoms): 20 s on 8 vCPUs (AMD EPYC).", "r²SCAN+rVV10 search for saddles and their ends in our DFT code, with the learned potential PET-MAD choosing the steps (152 atoms): 745 s on 16 vCPUs (AMD EPYC).", "rev-vdW-DF2 single point of a molecule in our DFT code, with a search for lower electronic states (8 atoms): 14 s on 8 vCPUs (AMD EPYC).", "RPBE single point of a molecule in our DFT code, with a search for lower electronic states (8 atoms): 6 s on 8 vCPUs (AMD EPYC).", "HSE06-D3(BJ) single point of a molecule in our DFT code, with a search for lower electronic states (8 atoms): 18 s on 8 vCPUs (AMD EPYC).", "rev-vdW-DF2 single point in our DFT code, with a search for lower electronic states, 2 runs (144 to 152 atoms): 59 to 64 s each on 16 vCPUs (AMD EPYC).", "RPBE single point in our DFT code, with a search for lower electronic states, 2 runs (144 to 152 atoms): 51 to 91 s each on 16 vCPUs (AMD EPYC, Intel Xeon 6975P-C).", "HSE06-D3(BJ) single point in our DFT code, with a search for lower electronic states (144 atoms): 22 s on one H200.", "rev-vdW-DF2 single points on 3 structures in our DFT code, with a search for lower electronic states (152 atoms): 408 s on 16 vCPUs (AMD EPYC).", "RPBE single points on 3 structures in our DFT code, with a search for lower electronic states (152 atoms): 322 s on 16 vCPUs (AMD EPYC).", "HSE06-D3(BJ) single points on 3 structures in our DFT code, with a search for lower electronic states (152 atoms): 2,882 s on 16 vCPUs (Intel Xeon).", "r²SCAN+rVV10 force constants by finite differences in our DFT code, 4 runs (144 to 152 atoms): 567 to 5,687 s each on 16 vCPUs (AMD EPYC).", "r²SCAN+rVV10 force constants by finite differences in our DFT code (8 atoms): 106 s on 8 vCPUs (AMD EPYC).", "search for the lowest product with the learned potential PET-MAD and D3(BJ) (152 atoms): 348 s on 16 vCPUs (Intel Xeon).", "HSE06-D3(BJ) single point in our DFT code, with a search for lower electronic states (152 atoms): 591 s on 16 vCPUs (AMD EPYC)."]}